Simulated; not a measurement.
{"formula": "AgCoF4", "space_group": "P-1", "property": "band gap", "method": {"name": "HSE06, without phonons or spin–orbit coupling", "program": "dft", "known_error": "In our tests on 44 magnetic insulators of 3d metals, HSE06 missed the measured gap, mostly an edge of absorption, by 0.7 eV on average, and was usually too wide."}, "notes": ["Whether the gap is direct is judged in the zone of the magnetic cell, which is twice as large as the crystal's primitive cell and folds its bands.", "The remaining notes are on the crystal's structure and ground state.", "r²SCAN+U can choose the wrong magnetic order, or give one to a crystal that really has none.", "With a U, an order of the d orbitals can distort a crystal far more than it really does."], "values": {"band_gap_eV": 1.99, "gap_type": "indirect, but nearly direct", "least_direct_gap_eV": 2.01, "sizes_of_the_largest_moments_within_atomic_spheres_μB": {"Co": 3.07, "F": 0.19}}, "structure": {"cell": {"a": 3.973, "b": 5.96, "c": 7.038, "alpha": 79.27, "beta": 89.73, "gamma": 89.85}, "sites": [["Ag", "2i", 0.2479, 0.4103, 0.272], ["Co", "2i", 0.2498, 0.1112, 0.8303], ["F", "2i", 0.249, 0.3305, 0.5998], ["F", "2i", 0.2496, 0.9141, 0.1223], ["F", "2i", 0.2505, 0.3537, 0.9558], ["F", "2i", 0.2536, 0.8522, 0.7341]], "relaxed_in": "r²SCAN+U (U = 2.3 eV on Co)", "starting_structure": "a calculated one from the Alexandria database"}, "ground_state": {"method": "r²SCAN+U", "program": "dft", "energy_above_hull_meV_per_atom": 62, "band_gap_eV": 0.73, "magnetic_order": "antiferromagnetic"}, "notes_on_the_results": {"notes": ["The remaining notes are on the crystal's structure and ground state.", "The crystal's structure is within 0.1 Å of space group P2_1/m.", "The crystal's relaxation began in space group C2/m with 12 atoms in the primitive cell, and didn't keep that symmetry.", "The crystal lies 62 meV per atom above another structure of this formula, one built by analogy with a form of AgPdF₄, in space group P2_1/c."]}, "run_times": {"this_property": ["HSE06 single point with band energies (24 atoms, 24 k-points, bands at 6 k-points, spin-polarised): 68 s on 16 vCPUs (AMD EPYC)."]}}